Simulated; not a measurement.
{"what": "The passage of one Fe atom through monolayer 1H-TaS₂ with two S vacancies, one in each face and as close as they can be.", "series": ["Metals through monolayer 1H-TaS₂ with two S vacancies, one in each face and as close as they can be (the metal changes)", "Fe through openings in monolayer 1H-TaS₂ (the opening changes)", "Fe through sheets with two chalcogen vacancies, one in each face and as close as they can be (the sheet changes)"], "method": "Plane-wave PAW DFT in our DFT code, with a smooth cutoff about 510 eV, Gaussian smearing of 0.1 eV, a dipole correction and a search for lower electronic states at each minimum and top. Structures, and every value that names no other method, are from rev-vdW-DF2 on a shifted 2×2 k-mesh, at its own lattice constant. The values of r²SCAN+rVV10, RPBE are single points at those structures, and not their own minima or saddles. RPBE has no dispersion. In our tests r²SCAN+rVV10 made cells of this sheet magnetic with no guest, which is probably false and makes that method's values noisy. Each value under energies includes the change that rev-vdW-DF2 gave on a shifted 4×4 k-mesh. The periodic cell is neutral, with one guest, and the sheet free-standing, with no substrate, metal film or field. Energies are static, with no zero-point or thermal terms, and with collinear spin and no spin–orbit coupling.", "search": "The learned potential PET-MAD-S 1.6 proposed the structures: it dropped the atom on up to ten spots of each face (or of one, where they're alike) and put it at 16 random places in the sheet, all within 2.5 Å of the defect's middle, and relaxed 14 ways through, of which 3 had their minima relaxed in DFT. The minima and tops given here were then relaxed in rev-vdW-DF2, with every atom free and the cell fixed, the tops by a climbing elastic band. The atom was also dropped into the widest channel, and straight over the potential's best landing, in rev-vdW-DF2 itself. The path is the lowest over all those hops, which may be joined through copies by symmetry. Hops that looked far lower than the highest weren't climbed. No path was tried on which the atom stays behind in place of one of the sheet's, so a lower route may exist.", "lab_check": "The barriers are unchecked, as we found no measured one for a metal's passage through a known opening. Against related measurements, mostly on supported sheets or bulk crystals, r²SCAN+rVV10 missed two of our marks. Taking a top under the free atom's energy plus 0.3 eV as passable, it gave 4 of 5 reported outcomes (3 of them inferred with DFT's help), but not the only one that was blocked, Au at bilayer silica. For K on graphene it gave a binding 46% (0.46 eV) stronger, and a height just over 7% lower, than those on graphite, against marks of 25% and 7%. It met our marks on 6 bond lengths in graphene's holes (1.2% off on average; 4 are EXAFS fits of N-doped carbon powders) and on adatoms' sites and magnetism (5 of 6 right, but not Co's site).", "known_errors": "The search can miss a lower path or minimum. A second one, with other random starts and twice the effort, moved 5 of 58 random cases' barriers by over 0.1 eV: one down by 0.4 eV (53%), and four up by 8 to 14%. Another learned potential led DFT to a barrier over 0.1 eV lower in 2 of 27 (by 4 to 5%), and to such a deeper minimum in 1 of 28 (by 7% of its binding). Cells about twice as large moved 10 barriers by 0.05 eV on average (1.5% of their mean, but 45% of the smallest), and their binding energies by up to 7%, though the cases that depend most on the k-mesh weren't among them. In 4 cases VASP, on the same structures, differed by up to 0.02 eV in the barrier (at most 8%) and up to 0.13 eV in the binding energy (29% of that one).", "definitions": "A minimum counts if the guest has pulled none of the sheet's atoms from its place and lies within 3.3 Å of the defect's axis, or else only where no other was found. A landing is the lowest such one that an atom dropped from that side relaxed into, which can lie within the sheet, or at which the proposed paths stopped at over 2.1 Å from the middle on that side, if the way from there has the same top. A barrier is the path's top over that landing, so it leaves out the energy to get away again afterwards. The binding energy is the free atom's and the empty sheet's, less that of the deepest minimum that counts, which needn't lie on the path. A height is over the sheet's middle plane, as that lies about the atom. The solid metal is bcc Fe.", "empty_sheet": {"cell": "Ta16S30", "unstrained_lattice_constant_A": 3.325, "faces_are_alike": true, "widest_straight_channel_radius_to_the_nuclei_A": 1.89, "cell_moment_muB": {"rev-vdW-DF2": 0.0, "r²SCAN+rVV10": 0.36, "RPBE": 0.0}, "work_function_of_the_upper_face_eV": 5.96, "about": "This is the lowest form that was found from starts near the plain cut. One whose atoms have hopped to other sites could be lower.", "largest_move_as_the_opening_relaxed_A": 0.08}, "free_atom_moment_muB": {"rev-vdW-DF2": 4.0, "r²SCAN+rVV10": 4.0, "RPBE": 4.0}, "outcome": "In rev-vdW-DF2 the cell's moment is 0 μB at the upper landing and 1 at the top, so the barrier assumes that the spin changes freely on the way.", "energies": {"barrier_from_above_eV": {"rev-vdW-DF2": 1.76, "r²SCAN+rVV10": 1.6, "RPBE": 1.84}, "binding_energy_eV": {"rev-vdW-DF2": 4.92, "r²SCAN+rVV10": 4.11, "RPBE": 3.87}, "top_over_the_free_atom_eV": {"rev-vdW-DF2": -3.17, "r²SCAN+rVV10": -2.51, "RPBE": -2.03}, "deepest_minimum_over_the_solid_metal_eV": {"rev-vdW-DF2": 0.11}, "top_over_the_solid_metal_eV": {"rev-vdW-DF2": 1.87}, "deepest_minimum_over_an_adatom_on_the_perfect_sheet_eV": {"rev-vdW-DF2": -0.59, "r²SCAN+rVV10": -0.15, "RPBE": -0.32}, "top_over_an_adatom_on_the_perfect_sheet_eV": {"rev-vdW-DF2": 1.16, "r²SCAN+rVV10": 1.45, "RPBE": 1.52}}, "agreement": {"barrier_from_above": "The 3 functionals span 0.24 eV (14% of rev-vdW-DF2's value), and agree on the sign.", "binding_energy": "The 3 functionals span 1.05 eV (21% of rev-vdW-DF2's value), and agree on the sign.", "top_over_the_free_atom": "The 3 functionals span 1.14 eV (36% of rev-vdW-DF2's value), and agree on the sign."}, "rates": {"about": "log₁₀ of the passages a second of an atom at the upper landing, by Arrhenius's law with an assumed, and not calculated, attempt frequency of 10¹³ per second. It leaves out getting away on the far side, and the atom's leaving by easier ways.", "at_100_C": {"rev-vdW-DF2": -10.8, "r²SCAN+rVV10": -8.6, "RPBE": -11.9, "spread_in_decades": 3.2}, "at_400_C": {"rev-vdW-DF2": -0.2, "r²SCAN+rVV10": 1.0, "RPBE": -0.8, "spread_in_decades": 1.8}}, "landing_from_above": {"height_A": 1.13, "nearest_neighbours_A": {"Ta": [2.32, 2.32, 2.32]}, "guest_hirshfeld_moment_muB": 0.0, "guest_bader_charge_e": -0.53, "largest_move_of_a_sheet_atom_A": 0.15, "cell_moment_muB": {"rev-vdW-DF2": 0.0, "r²SCAN+rVV10": 2.36, "RPBE": 0.0}, "work_function_of_the_upper_face_eV": 5.83}, "top_of_the_path": {"height_A": 0.22, "nearest_neighbours_A": {"Ta": [2.3, 2.3, 2.33]}, "guest_hirshfeld_moment_muB": 1.23, "guest_bader_charge_e": -0.48, "largest_move_of_a_sheet_atom_A": 0.43, "cell_moment_muB": {"rev-vdW-DF2": 1.25, "r²SCAN+rVV10": 2.47, "RPBE": 1.38}, "work_function_of_the_upper_face_eV": 5.93, "energy_of_bending_the_sheet_alone_eV": 0.7}, "path": {"about": "From above to below, in rev-vdW-DF2, without the finer mesh. Energies count from the landing from above, and the images' include the smearing's entropy.", "steps": [{"minimum_eV": 0.0, "height_A": 1.13, "nearest_neighbours_A": {"Ta": [2.32, 2.32, 2.32]}}, {"hop": "climbed", "top_eV": 1.71, "images_height_A": [1.13, 0.98, 0.7, 0.22, 0.02, -0.23, -0.6, -0.98, -1.13], "images_eV": [0.0, 0.08, 0.6, 1.73, 1.71, 1.73, 0.86, 0.09, 0.0], "images_cell_moment_muB": [0.0, 0.0, 0.0, 1.2, 1.4, 1.2, 0.0, 0.0, 0.0]}, {"minimum_eV": 0.0, "height_A": -1.13, "nearest_neighbours_A": {"Ta": [2.32, 2.32, 2.32]}}], "crosses_this_far_from_the_axis_A": 0.0, "higher_paths_tops_eV": [1.93, 1.93]}, "structures": {"about": "Cartesian positions in Å, from rev-vdW-DF2, of the guest and of 24 of the sheet's atoms about its way.", "cell": [[13.302, 0.0, 0.0], [-6.651, 11.52, 0.0], [0.0, 0.0, 17.0]], "empty": ["Ta -1.70 0.98 0.00", "Ta -3.27 3.82 0.00", "S -1.63 2.81 1.59", "S -1.63 2.81 -1.59", "Ta 1.66 -4.81 0.00", "Ta 0.00 -1.87 0.00", "S 1.60 -2.83 1.56", "S 1.60 -2.83 -1.56", "Ta 1.62 0.94 0.00", "S 3.25 0.03 1.56", "S 3.25 0.03 -1.56", "Ta -0.02 3.83 0.00", "S 1.65 2.81 1.55", "S 1.65 2.81 -1.55", "Ta 3.28 -1.90 0.00", "Ta 4.99 0.97 0.00", "Ta 3.32 3.88 0.00", "Ta -4.94 0.92 0.00", "S -3.25 0.01 1.59", "S -3.25 0.01 -1.59", "Ta -1.70 -4.82 0.00", "Ta -3.33 -1.90 0.00", "S -1.61 -2.83 1.55", "S -1.61 -2.83 -1.55"], "landing_from_above": ["Fe 0.00 0.00 1.13", "Ta -1.76 1.02 0.00", "Ta -3.35 3.89 -0.02", "S -1.66 2.87 1.57", "S -1.62 2.87 -1.57", "Ta 1.71 -4.85 -0.02", "Ta 0.00 -2.03 0.01", "S 1.65 -2.87 1.57", "S 1.68 -2.84 -1.57", "Ta 1.75 1.01 0.01", "S 3.31 0.01 1.57", "S 3.29 -0.03 -1.57", "Ta 0.00 3.87 0.01", "S 1.66 2.87 1.58", "S 1.62 2.87 -1.57", "Ta 3.36 -1.94 0.01", "Ta 5.05 0.94 -0.02", "Ta 3.34 3.89 -0.02", "Ta -5.04 0.95 -0.02", "S -3.31 0.00 1.58", "S -3.30 -0.03 -1.57", "Ta -1.70 -4.84 -0.02", "Ta -3.36 -1.93 0.01", "S -1.65 -2.87 1.58", "S -1.68 -2.83 -1.57"], "top_of_the_path": ["Fe -0.07 0.05 0.22", "Ta -2.08 1.19 -0.06", "Ta -3.37 3.89 -0.02", "S -1.68 2.91 1.60", "S -1.66 2.94 -1.65", "Ta 1.70 -4.84 0.00", "Ta 0.03 -2.24 0.01", "S 1.71 -2.91 1.61", "S 1.71 -2.88 -1.60", "Ta 1.98 1.09 0.05", "S 3.38 -0.03 1.63", "S 3.34 -0.04 -1.59", "Ta -0.01 3.86 0.00", "S 1.65 2.90 1.62", "S 1.64 2.88 -1.58", "Ta 3.39 -1.96 0.02", "Ta 5.05 0.95 0.00", "Ta 3.32 3.86 0.01", "Ta -5.05 0.98 -0.02", "S -3.36 0.00 1.60", "S -3.39 -0.04 -1.66", "Ta -1.68 -4.81 0.00", "Ta -3.36 -1.92 0.00", "S -1.68 -2.87 1.60", "S -1.68 -2.86 -1.60"]}, "run_times": ["relaxation with rev-vdW-DF2 in our DFT code (3 atoms): 9 s on 8 vCPUs (AMD EPYC).", "starting structures, relaxed by the learned potential PET-MAD-S 1.6 (46 atoms): 27 s on 4 vCPUs (AMD EPYC).", "rev-vdW-DF2 relaxations in our DFT code, with searches for lower electronic states, 23 runs (46 to 47 atoms): 79 to 806 s each on 16 vCPUs (AMD EPYC, Intel Xeon).", "a search for resting places and paths, by the learned potential PET-MAD-S 1.6 (47 atoms): 645 s on 8 vCPUs (AMD EPYC).", "rev-vdW-DF2 climbing elastic band in our DFT code, with a search for lower electronic states at its top, 10 runs (47 atoms): 516 to 4,324 s each on 16 vCPUs (AMD EPYC, Intel Xeon).", "single points in our DFT code, with searches for lower electronic states, by rev-vdW-DF2, r²SCAN+rVV10, RPBE, 4 runs (1 to 47 atoms): 550 to 1,426 s each on 16 vCPUs (AMD EPYC, Intel Xeon).", "single points in our DFT code, with searches for lower electronic states, by rev-vdW-DF2 (46 atoms): 175 s on 16 vCPUs (AMD EPYC).", "rev-vdW-DF2 relaxation of the solid metal in our DFT code (1 atoms): 16 s on 8 vCPUs (Intel Xeon)."]}